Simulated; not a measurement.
{"series": "On LiF(100), a reagent hands one I to one Li atom, and leaves with one of the surface's halogen atoms", "what_changes": "the reagent", "about": "These values are gathered from the members' own records, and the series may have further members that aren't given here. A pair of members is compared in the methods that have both. The methods disagree on it if two put it in opposite orders, each by more than any stated margin, and it's otherwise too close to tell if one is within that margin. Signs are counted likewise. A percentage is null where the mean size is within the margin. Agreement between methods doesn't show that they're right.", "quantities": [{"quantity": "the adsorption energy, in eV", "methods_and_checks": ["A model of a step in thermal atomic layer etching. Materials and reagents are varied systematically, so this pair needn't be a known or workable etch. A star marks what is bound to the surface. Each gas is the one written molecule, though some would condense or form dimers, as those of Al and Ga do strongly. Plane-wave PAW DFT on slabs in the DFT code, with no zero-point terms. A learned potential proposed the structures, r²SCAN+rVV10 converged them, and any other method is a single point on those. This sort missed our check against the temperatures at which chlorosilanes begin to exchange Cl for F on fluoride powders, which tests only an order. Over 14 cases, the path's highest point over the free reagent in r²SCAN+rVV10 put 16 of 22 like pairs (73%) in the measured order, where the mark was 75% and chance gives 50%. No other reagent or sort of surface was tested. Si(CH₃)₄, which doesn't react, lay above SiCl₄ on 5 of the 5 fluorides that have both values, where the mark was 5 of 6. No single step's measured barrier was found. RPBE has no dispersion term, so can put a state that dispersion binds, as it does a large adsorbed molecule, far too high. The methods' agreement is therefore also counted without it. A search with twice the effort and another seed led DFT to a highest saddle or a product over 0.1 eV lower in 8 of 28 repeated cases (by up to 1.19 eV), and to another sort of outcome in 3. On bare oxides alone, it found a lower one in 4 of 7. "], "members": [{"member": "HI", "note": "F* + HI → I* + HF. Once the gas had left, the ligand moved to another atom. Its own record lists a doubt.", "r²SCAN+rVV10": -0.26, "HSE06-D3(BJ)": -0.38, "rev-vdW-DF2": -0.21, "RPBE": 0.06, "ωB97M-V": -0.17}, {"member": "SiI(CH₃)₃", "note": "F* + SiI(CH₃)₃ → I* + SiF(CH₃)₃. Its own record lists a doubt.", "r²SCAN+rVV10": -0.36, "HSE06-D3(BJ)": -0.65, "rev-vdW-DF2": -0.27, "RPBE": 0.3, "ωB97M-V": -0.35}, {"member": "SiI₄", "note": "F* + SiI₄ → I* + SiFI₃. Its own record lists a doubt.", "r²SCAN+rVV10": -0.5, "HSE06-D3(BJ)": -0.98, "rev-vdW-DF2": -0.39, "RPBE": 0.3, "ωB97M-V": -0.52}], "agreement": {"margin": 0.03, "all methods but RPBE": {"on_each_member's_sign": {"agree": 3, "disagree": 0}, "on_each_pair's_order": {"agree": 3, "disagree": 0}}, "all methods": {"on_each_member's_sign": {"agree": 0, "disagree": 3}, "on_each_pair's_order": {"agree": 0, "disagree": 2, "too_close_to_tell": 1}}, "HSE06-D3(BJ) against r²SCAN+rVV10": {"on_each_member's_sign": {"agree": 3, "disagree": 0}, "on_each_pair's_order": {"agree": 3, "disagree": 0}, "mean_difference": -0.297, "mean_absolute_difference_as_percent_of_the_mean_size": 79.5, "mean_absolute_difference_in_changes_between_members_as_percent_of_their_mean_size": 150.0}, "rev-vdW-DF2 against r²SCAN+rVV10": {"on_each_member's_sign": {"agree": 3, "disagree": 0}, "on_each_pair's_order": {"agree": 3, "disagree": 0}, "mean_difference": 0.0833, "mean_absolute_difference_as_percent_of_the_mean_size": 22.3, "mean_absolute_difference_in_changes_between_members_as_percent_of_their_mean_size": 25.0}, "ωB97M-V against r²SCAN+rVV10": {"on_each_member's_sign": {"agree": 3, "disagree": 0}, "on_each_pair's_order": {"agree": 3, "disagree": 0}, "mean_difference": 0.0267, "mean_absolute_difference_as_percent_of_the_mean_size": 10.7, "mean_absolute_difference_in_changes_between_members_as_percent_of_their_mean_size": 45.8}, "RPBE against r²SCAN+rVV10": {"on_each_member's_sign": {"agree": 0, "disagree": 3}, "on_each_pair's_order": {"agree": 0, "disagree": 2, "too_close_to_tell": 1}, "mean_difference": 0.593, "mean_absolute_difference_as_percent_of_the_mean_size": 158.9, "mean_absolute_difference_in_changes_between_members_as_percent_of_their_mean_size": 200.0}}}, {"quantity": "the reaction energy, in eV", "methods_and_checks": ["A model of a step in thermal atomic layer etching. Materials and reagents are varied systematically, so this pair needn't be a known or workable etch. A star marks what is bound to the surface. Each gas is the one written molecule, though some would condense or form dimers, as those of Al and Ga do strongly. Plane-wave PAW DFT on slabs in the DFT code, with no zero-point terms. A learned potential proposed the structures, r²SCAN+rVV10 converged them, and any other method is a single point on those. This sort missed our check against the temperatures at which chlorosilanes begin to exchange Cl for F on fluoride powders, which tests only an order. Over 14 cases, the path's highest point over the free reagent in r²SCAN+rVV10 put 16 of 22 like pairs (73%) in the measured order, where the mark was 75% and chance gives 50%. No other reagent or sort of surface was tested. Si(CH₃)₄, which doesn't react, lay above SiCl₄ on 5 of the 5 fluorides that have both values, where the mark was 5 of 6. No single step's measured barrier was found. RPBE has no dispersion term, so can put a state that dispersion binds, as it does a large adsorbed molecule, far too high. The methods' agreement is therefore also counted without it. A search with twice the effort and another seed led DFT to a highest saddle or a product over 0.1 eV lower in 8 of 28 repeated cases (by up to 1.19 eV), and to another sort of outcome in 3. On bare oxides alone, it found a lower one in 4 of 7. "], "members": [{"member": "HI", "note": "F* + HI → I* + HF. Once the gas had left, the ligand moved to another atom. Its own record lists a doubt.", "r²SCAN+rVV10": 0.48, "HSE06-D3(BJ)": 0.12, "rev-vdW-DF2": 0.57, "RPBE": 0.62, "ωB97M-V": 0.41}, {"member": "SiI(CH₃)₃", "note": "F* + SiI(CH₃)₃ → I* + SiF(CH₃)₃. The surface after is in the lowest form that was found with the ligand on that atom, and not the path's own. Its own record lists a doubt.", "r²SCAN+rVV10": -0.05, "rev-vdW-DF2": 0.08, "RPBE": 0.17, "HSE06-D3(BJ)": -0.26, "ωB97M-V": -0.11}, {"member": "SiI₄", "note": "F* + SiI₄ → I* + SiFI₃. The surface after is in the lowest form that was found with the ligand on that atom, and not the path's own. Its own record lists a doubt.", "r²SCAN+rVV10": -0.09, "rev-vdW-DF2": 0.07, "RPBE": 0.14, "HSE06-D3(BJ)": -0.25, "ωB97M-V": -0.16}], "agreement": {"margin": 0.03, "all methods but RPBE": {"on_each_member's_sign": {"agree": 1, "disagree": 2}, "on_each_pair's_order": {"agree": 2, "disagree": 0, "too_close_to_tell": 1}}, "all methods": {"on_each_member's_sign": {"agree": 1, "disagree": 2}, "on_each_pair's_order": {"agree": 2, "disagree": 0, "too_close_to_tell": 1}}, "HSE06-D3(BJ) against r²SCAN+rVV10": {"on_each_member's_sign": {"agree": 3, "disagree": 0}, "on_each_pair's_order": {"agree": 2, "disagree": 0, "too_close_to_tell": 1}, "mean_difference": -0.243, "mean_absolute_difference_as_percent_of_the_mean_size": 117.7, "mean_absolute_difference_in_changes_between_members_as_percent_of_their_mean_size": 35.1}, "rev-vdW-DF2 against r²SCAN+rVV10": {"on_each_member's_sign": {"agree": 1, "disagree": 2}, "on_each_pair's_order": {"agree": 2, "disagree": 0, "too_close_to_tell": 1}, "mean_difference": 0.127, "mean_absolute_difference_as_percent_of_the_mean_size": 61.3, "mean_absolute_difference_in_changes_between_members_as_percent_of_their_mean_size": 12.3}, "ωB97M-V against r²SCAN+rVV10": {"on_each_member's_sign": {"agree": 3, "disagree": 0}, "on_each_pair's_order": {"agree": 3, "disagree": 0}, "mean_difference": -0.0667, "mean_absolute_difference_as_percent_of_the_mean_size": 32.3, "mean_absolute_difference_in_changes_between_members_as_percent_of_their_mean_size": 1.8}, "RPBE against r²SCAN+rVV10": {"on_each_member's_sign": {"agree": 1, "disagree": 2}, "on_each_pair's_order": {"agree": 2, "disagree": 0, "too_close_to_tell": 1}, "mean_difference": 0.197, "mean_absolute_difference_as_percent_of_the_mean_size": 95.2, "mean_absolute_difference_in_changes_between_members_as_percent_of_their_mean_size": 15.8}}}]}